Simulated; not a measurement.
{"formula": "SrHI3O9", "space_group": "P2_1/c", "property": "an insulator's quasiparticle gap, as photoemission measures it", "method": {"name": "G₀W₀, starting from the crystal as relaxed in r²SCAN", "program": "dft", "settings": {"start": "PBE"}, "as_run": ["G₀W₀ from PBE, by the DFT code, on the structure that r²SCAN relaxed in the DFT code, with the screening's full dependence on frequency and without spin–orbit coupling or phonons."], "by_quantity": ["band gap, least direct gap: G₀W₀ from PBE"], "in_general": "One step of many-body perturbation theory corrects a starting functional's band edges for screened exchange and correlation. Excitons, phonons and spin–orbit coupling, which usually lower absorption edges, are left out. Started from r²SCAN it averaged 0.1 eV above 24 simple solids' measured gaps, and started from HSE06 0.3, scattering by 0.2. From r²SCAN, shallow filled d levels left gaps too narrow, by 1.4 eV in CuCl and 0.5 in ZnO, probably partly because our basis is incomplete. The DFT code calculates the quasiparticle levels. Our own scripts extrapolate them in plane waves and k-points, interpolate the corrections onto the crystal's denser bands, and for heavy atoms may estimate spin–orbit coupling from its effect in r²SCAN.", "caveats": ["One step of GW depends on its start. From PBE it usually leaves gaps too narrow, most with shallow filled d levels, or where it more than doubles PBE's gap."]}, "notes": ["G₀W₀ from PBE, by the DFT code, on the structure that r²SCAN relaxed in the DFT code, with the screening's full dependence on frequency and without spin–orbit coupling or phonons."], "structure": {"cell": {"a": 7.085, "b": 16.1, "c": 7.385, "beta": 93.13}, "sites": [["Sr", "4e", 0.2401, 0.0437, 0.376], ["H", "4e", 0.0545, 0.63, 0.8138], ["I", "4e", 0.1515, 0.2307, 0.0324], ["I", "4e", 0.2667, 0.5256, 0.3772], ["I", "4e", 0.3814, 0.6859, 0.8641], ["O", "4e", 0.1147, 0.5144, 0.1736], ["O", "4e", 0.1401, 0.1849, 0.259], ["O", "4e", 0.1528, 0.1628, 0.6152], ["O", "4e", 0.1764, 0.0547, 0.0191], ["O", "4e", 0.1785, 0.6114, 0.769], ["O", "4e", 0.2198, 0.7455, 0.4695], ["O", "4e", 0.4094, 0.2213, 0.0129], ["O", "4e", 0.4459, 0.615, 0.0454], ["O", "4e", 0.478, 0.0245, 0.8011]], "relaxed_in": "r²SCAN", "starting_structure": "a calculated one from the Open Quantum Materials Database"}, "values": {"band_gap_by_G₀W₀_from_PBE_in_eV": 5.12, "least_direct_gap_by_G₀W₀_from_PBE_in_eV": 5.12, "excess_of_the_least_direct_gap_over_the_band_gap_by_G₀W₀_from_PBE_in_eV": 0}, "notes_on_the_results": {"notes": ["Band gap by G₀W₀: 5.12 eV, direct, at the zone-boundary point k = (0.5, 0, 0). Other k-points, in another valley or along a flat band, lie so near an edge in energy that whether the gap is direct is too close to tell. Taken at face value, the valence band is 0.03 eV lower at a point near k = (0.33, 0.5, 0.17) than at the zone-boundary point k = (0.5, 0, 0). Here k is in the reciprocal axes of the conventional cell.", "In PBE, G₀W₀'s two edge states lie 3.30 eV apart. With bare exact exchange in place of PBE's exchange and correlation they would lie 11.9 eV apart, so screening takes back 6.7 eV. The quasiparticles' weights Z are 0.75 at the top and 0.80 at the bottom.", "Convergence: 8 k-points, with the screening and the empty bands cut off at 100 eV, give an unconverged 4.89 eV. Extrapolating the mesh, from 4 and 8 points, changes that by −0.03 eV. Extrapolating the basis, by runs with harder PAW files and cutoffs of up to 260 eV on a coarser mesh, and by a remainder that is fitted to higher cutoffs in small cells, changes it by +0.26 eV. The numerical error is about ±0.08 eV, mostly from the basis.", "Spin–orbit coupling narrows r²SCAN's gap by 0.05 eV."], "on_the_method": {"caveats": ["The numerical error is about ±0.08 eV, mostly from the basis."], "uncertainty_of_the_calculation": {"band gap": "0.08 eV"}}}, "run_times": {"this_calculation": ["G₀W₀@PBE quasiparticle energies with their ground state, 4 runs (56 atoms): from 12 min (4 k-points, 2,142 bands, 100 eV screening cutoff) to 4.4 h (2 k-points, 8,239 bands, 260 eV screening cutoff) on 60 vCPUs (AMD EPYC), summing to 5.6 h.", "G₀W₀@PBE quasiparticle energies with their ground state, 2 runs (56 atoms, 2 k-points): 5.9 min (2,142 bands, 100 eV screening cutoff) and 42 min (2,287 bands, 105 eV screening cutoff) on 16 vCPUs (AMD EPYC).", "r²SCAN single point with band energies (56 atoms, 12 k-points, bands at 3 k-points): 15 s on 16 vCPUs (Intel Xeon).", "r²SCAN+SOC single point with band energies (56 atoms, 12 k-points, with a search for the band edges over many further k-points): 2.8 min on 16 vCPUs (Intel Xeon).", "Together these used 352 vCPU-hours."]}}